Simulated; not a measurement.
{"formula": "InGa7Sb8", "space_group": "F-43m", "property": "phonon-limited carrier mobility", "of": {"carriers": "holes"}, "method": {"name": "An attempt at the Boltzmann equation with all phonons and electron–phonon matrix elements in PBEsol at the structure given", "program": "ABINIT 10.8.3"}, "notes": ["The remaining notes are on the crystal's structure and ground state.", "With spin–orbit coupling a gap in r²SCAN+rVV10 is usually too narrow, so it needn't be nearer the real one than the gap without."], "caution": "Some of these results are doubtful; see the notes after them.", "structure": {"cell": {"a": 12.317}, "sites": [["In", "4a", 0, 0, 0], ["Ga", "4b", 0.5, 0.5, 0.5], ["Ga", "24g", 0.0002, 0.25, 0.25], ["Sb", "16e", 0.375, 0.375, 0.375], ["Sb", "16e", 0.8707, 0.8707, 0.8707]], "relaxed_in": "r²SCAN+rVV10", "starting_structure": "an ordered model of a disordered alloy, made by putting other elements into a structure from the Materials Project or the Crystallography Open Database and relaxing it with the learned potential PET-OMat"}, "values": {"drift_mobility_300K_cm2_per_V_s": null}, "ground_state": {"method": "r²SCAN+rVV10", "program": "our DFT code", "energy_above_hull_meV_per_atom": 10, "magnetic_order": "none"}, "notes_on_the_results": {"notes": ["No value is given, since we calculate the scattering in PBEsol, in which this crystal's valence and conduction bands overlap or lie under 0.1 eV apart, or else meet once spin–orbit coupling is added.", "The remaining notes are on the crystal's structure and ground state.", "In r²SCAN+rVV10, a gap as narrow as this crystal's is often half the real one, or less."], "on_the_method": {"known_error": "It leaves out defects, dopants, polarons and two-phonon scattering, and our tests, in which ten mobilities came out 0.7 to 3.2 times those measured, had no run that failed a check, as this one did."}}, "run_times": {"this_property": ["ABINIT, PBEsol search for band valleys with its ground state (16 atoms): 26 min on 32 vCPUs (AMD EPYC)."]}}